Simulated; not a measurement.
{"formula": "SrAu2O4", "space_group": "I4_1/a", "property": "lattice thermal conductivity", "of": {"temperature_K": 600}, "method": {"name": "the phonons' Boltzmann equation with three-phonon, four-phonon and isotope scattering, and wave-like tunnelling between branches, on forces from r²SCAN", "program": "The DFT code, phono3py 4.13 and FourPhonon 1.3, with our own scripts for the force constants", "known_error": "In our test of r²SCAN near 300 K on 44 crystals that are bonded in three dimensions, it lay typically 13% above single crystals' measured values and 50% above polycrystals', and one in ten was off by a factor of 2."}, "notes": ["The conductivity is a mean over directions, for the perfect lattice as it is at 0 K, whether or not that survives to this temperature.", "The force constants were fitted to the forces in 100 randomly displaced supercells, with Born charges found by perturbation theory with r²SCAN.", "The strongest bonds set the cubic forces' share, which says little of a loosely held atom.", "The carriers' medians are weighted by the heat that each mode carries, and that of the free path needn't be the product of the other two. These medians follow whichever modes still carry the heat, so more scattering can raise them.", "Branches are counted from the lowest at each wavevector.", "The phonons' mesh has 490 wavevectors, and a listed mode's share of the heat is that of all its equivalent wavevectors together. The modes nearest Γ also stand for the longer waves that the mesh misses, so their shares, and those of the lowest frequencies, depend on the mesh.", "Tunnelling between branches is in the conductivity, and is left out of the shares of the heat and of the medians.", "The grains' walls are taken to scatter every phonon. The values by axis within one grain have the bulk crystal's tunnelling.", "Wavevectors q are in the reciprocal axes of the conventional cell.", "The values leave out spin–orbit coupling.", "The remaining notes are on the crystal's structure and ground state.", "In our tests on compounds of Rh, Ir, Pd, Pt or Au with oxygen or a halogen, the gap in r²SCAN was typically 30 to 50% narrower than HSE06's, which may itself be too wide.", "With spin–orbit coupling a gap in r²SCAN is usually too narrow, so it needn't be nearer the real one than the gap without."], "values": {"conductivity_W_per_m_K": 6.9, "conductivity_by_axis_W_per_m_K": {"a": 6.4, "b": 6.4, "c": 7.9}, "isotopically_pure_conductivity_W_per_m_K": 6.9, "conductivity_in_100_nm_grains_W_per_m_K": 4.7, "conductivity_by_axis_within_one_100_nm_grain_W_per_m_K": {"a": 4.4, "b": 4.4, "c": 5.5}, "frequency_below_which_heat_is_carried_in_100_nm_grains_cm-1": {"50%": 66, "90%": 166}, "percent_of_heat_by_the_lowest_three_branches_in_100_nm_grains": 68, "lattice_thermal_diffusivity_mm2_per_s": 2.5, "isochoric_heat_capacity_MJ_per_m3_K": 2.76, "heat_carriers": {"median_free_path_nm": 37, "median_speed_km_per_s": 2.3, "median_lifetime_ps": 14, "percent_of_heat_capacity_that_carries_half_the_heat": 1.5}, "frequency_below_which_heat_is_carried_cm-1": {"50%": 55, "90%": 122}, "percent_of_heat_by_frequency_cm-1": {"0 to 20": 9, "20 to 40": 21, "40 to 60": 25, "60 to 80": 20, "80 to 100": 10, "100 to 120": 5, "120 to 140": 2, "140 to 160": 1, "160 to 180": 1, "180 to 200": 1, "over 200": 5}, "percent_of_heat_by_branch": {"1": 31, "2": 24, "3": 22, "4": 3, "5": 3, "6": 3, "7 to 42": 13}, "modes_that_carry_the_most_heat": [{"branch": 2, "at": "q = (1/7, 0, 0)", "equivalent_wavevectors": 4, "frequency_cm-1": 18, "speed_km_per_s": 2.4, "lifetime_ps": 130, "percent_of_heat": 3.7}, {"branch": 3, "at": "q = (1/7, 0, 1/5)", "equivalent_wavevectors": 8, "frequency_cm-1": 45, "speed_km_per_s": 4.5, "lifetime_ps": 19, "percent_of_heat": 3.2}, {"branch": 1, "at": "q = (1/7, 0, 1/5)", "equivalent_wavevectors": 8, "frequency_cm-1": 21, "speed_km_per_s": 2.4, "lifetime_ps": 54, "percent_of_heat": 2.5}, {"branch": 3, "at": "q = (1/7, 0, 0)", "equivalent_wavevectors": 4, "frequency_cm-1": 31, "speed_km_per_s": 4.0, "lifetime_ps": 29, "percent_of_heat": 2.3}, {"branch": 1, "at": "q = (1/7, 0, 0)", "equivalent_wavevectors": 4, "frequency_cm-1": 16, "speed_km_per_s": 2.8, "lifetime_ps": 50, "percent_of_heat": 2.0}, {"branch": 3, "at": "q = (1/7, 1/7, 1/5)", "equivalent_wavevectors": 8, "frequency_cm-1": 54, "speed_km_per_s": 4.2, "lifetime_ps": 15, "percent_of_heat": 1.9}, {"branch": 1, "at": "q = (1/7, 1/7, 1/5)", "equivalent_wavevectors": 8, "frequency_cm-1": 26, "speed_km_per_s": 2.3, "lifetime_ps": 50, "percent_of_heat": 1.9}, {"branch": 2, "at": "q = (1/7, 1/7, 0)", "equivalent_wavevectors": 4, "frequency_cm-1": 26, "speed_km_per_s": 2.4, "lifetime_ps": 73, "percent_of_heat": 1.8}], "heat_capacity_weighted_anharmonic_linewidth_percent_of_frequency": 2.1, "cubic_forces_at_classical_thermal_displacements_percent_of_harmonic": 20, "four_phonon_percent_of_heat_carrying_phonons_scattering": 10, "tunnelling_percent_of_conductivity": 5}, "structure": {"origin_choice": 2, "cell": {"a": 6.213, "c": 10.188}, "sites": [["Sr", "4a", 0, 0.25, 0.125], ["Au", "8d", 0, 0, 0.5], ["O", "16f", 0.151, 0.4692, 0.3268]], "relaxed_in": "r²SCAN", "starting_structure": "a measured one from the Crystallography Open Database"}, "ground_state": {"method": "r²SCAN", "program": "dft", "energy_above_hull_meV_per_atom": 0, "magnetic_order": "none"}, "notes_on_the_results": {"notes": ["The conductivity would be 11% higher without four-phonon scattering, and 1% higher in the relaxation-time approximation.", "Our own correction for the longest sound waves, which phono3py's mesh samples poorly, gives 11% of the conductivity.", "Tunnelling isn't calculated again for the mean values without four-phonon scattering, with one isotope of each element and in grains, but is held at 0.32 W/(m K).", "By the fitted force constants, the lowest optical mode at Γ is 103 cm⁻¹, moving the atoms mostly perpendicular to c, with 90% of its kinetic energy on Au and 10% on O; and the lowest mode of the waves that double the cell, at the zone-boundary point q = (0, 0, 1), is 65 cm⁻¹, moving the atoms mostly perpendicular to c, with 66% of its kinetic energy on Au, 17% on Sr and 17% on O.", "A separate calculation of its harmonic spectrum, by frozen waves, found no imaginary mode at its own wavevectors."]}, "run_times": {"this_property": ["Drawing of randomly displaced supercells: 2 s on 4 vCPUs (AMD EPYC).", "r²SCAN single point, 102 runs: from 10 s (56 atoms, 2×2×2 k-mesh) to 32 s (70 atoms, 16 k-points) on 16 vCPUs (AMD EPYC), summing to 29 min.", "r²SCAN single point, 2 runs (42 atoms, 9 k-points): 27 to 29 s each on 4 vCPUs (AMD EPYC).", "r²SCAN DFPT permittivity and Born charges with their ground state (14 atoms, 75 k-points, further k-points of its own for the field's response): 24 s on 4 vCPUs (Intel Xeon 6975P-C).", "phono3py and FourPhonon, phonon Boltzmann transport with three-phonon scattering and randomly sampled four-phonon processes, after a fit of force constants to given forces (14 atoms, 490 three-phonon q-points): 4.5 min on 16 vCPUs (AMD EPYC).", "Together these used 9.1 vCPU-hours."]}}